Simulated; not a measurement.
{"property": "hyperfine couplings of a paramagnetic defect, as ESR and ENDOR would see them", "host": "monoclinic HfO₂", "formula": "HfO2", "defect": "Mn on a site of Hf", "symbol": "Mn_Hf", "charge": 0, "spin_S": "3/2", "method": "Every coupling is calculated by DFT, and not measured, in the plane-wave PAW program VASP 6.6.1 (a patched build), with the tensors as in Szász, Hornos, Marsman and Gali (Phys. Rev. B 88, 075202). Each is under its method's name: the screened hybrid HSE06; DD-PBE0, an unscreened hybrid with a share of 1/ε∞ = 0.22 of exact exchange (with ε∞ from r²SCAN in our DFT code); the meta-GGA r²SCAN; or the GGA PBEsol. With less exact exchange a trapped carrier tends to spread further. The cell has 144 sites, on r²SCAN's lattice from our DFT code, with the Γ point alone, a cutoff of 400 eV and the PAW files Hf_sv, Mn_pv and O. The starting structure and the spin came from an earlier search over sites, shapes and spins, in r²SCAN and HSE06 in our DFT code. HSE06 relaxed it at that spin, aiming at forces under 0.05 eV/Å. Each method was then made self-consistent at that one structure and spin, from HSE06's orbitals. The contact term includes VASP's perturbative term for the core's polarisation at Mn and O, which VASP finds with a GGA's potential in every method. It leaves out the frozen core's polarisation at Hf. No quadrupole coupling is given for Hf, as the field gradient there depends too much on the PAW file or on spin–orbit coupling. No zero-field splitting is given, since this method can't give one for spins on heavier atoms or on separate anions. The calculation is scalar-relativistic, with no spin–orbit coupling, and so has no g shift and no orbital term. It has no vibrations either. Nuclear spins, moments and abundances are from EasySpin's table, after Stone (IAEA INDC(NDS)-0658 and 0650).", "lab_check": "For transition-metal guests' own nuclei, the method missed its check against 28 measured couplings: HSE06's median error in a coupling's size was 39%, with 8 within 30%. DD-PBE0's was 39%, r²SCAN's 51% and PBEsol's 48%. Even the 16 d³ and d⁵ ions of V to Fe, which have little orbital moment, were all too small in size in HSE06, by 30 to 57%. The 5 d⁷ and d⁸ ions of Co, Ni and Cu, whose orbital term is left out, were all too large, by 15 to 216%. For nuclei other than transition-metal guests' own, the method passed its check against 73 measured couplings of 45 centres: HSE06's median error in a coupling's size was 7%, with 65 within 30%. DD-PBE0's was 7%, r²SCAN's 10% and PBEsol's 19%. HSE06's median error in 16 measured quadrupole couplings' sizes was 8%, and 58 of 71 centres had the point group of their source's model. Signs weren't checked, and many of the measured values were read from abstracts or from others' tables. Another 8 measured centres have no finished calculation.", "known_error": "In tests in HSE06 on a few centres, the largest coupling of the atom with the most spin changed by up to 7% in a cell twice as large (5 centres, in SiC, AlN, Si₃N₄ and HfO₂), by up to 3% with a higher cutoff and finer grids (9 centres), and by under 1% when relaxed further (10). In the first two of those tests, weaker couplings changed by up to 11% and 6%. All of those were at the Γ point. For five more centres in smaller cells of InGaZnO₄, In₂O₃ and ZnO, three of them at a mean-value point, the higher cutoff and finer grids changed none by over 4%. In narrower gaps the spin reaches further, and the errors are larger: for Se⁺ in Si, in PBEsol, 512 sites on a mesh changed the nearest Si's coupling by about 20%, and a weaker one by over a factor of two. Each PAW file was tested on a few small radicals or free ions, against all-electron X2C in PySCF in the same functional, with the coupling's operator by our own code. Each isotope below has VASP's error in a for the worst test with s-like spin, and for the worst with pure p or d spin, whose a comes from polarisation alone, where there was such a test. Those errors are percentages of the all-electron HSE06 value, and a positive one lies on the side away from zero. With p or d spin, much of r²SCAN's and PBEsol's difference from HSE06 in a is this error in the core's treatment, so b and the atoms' spins compare the functionals more fairly. The field gradients weren't tested in that way. Quadrupole couplings of B, Zn, Ga, Ge and In may be somewhat off. Searching 47 defects again, with three times the random moves, found a state that was over 0.1 eV lower at 5 of their 154 stable charges (3%), all in oxides.", "definitions": "Couplings are for H = S·A·I, with the state's whole spin S, and include the sign of the isotope's magnetic moment. The isotropic part a is the contact term. The axial part b is half of the dipolar principal value of largest size, so an axial tensor has a + 2b along its axis and a − b across it. At g = 2, 28.0 MHz splits a line by 1 mT. Vzz is the electric field gradient's principal value of largest size, and η is |Vxx − Vyy|/|Vzz|. In the methods other than HSE06, b and Vzz are from the principal values whose axes lie nearest to HSE06's. An atom's spin is the net spin, in electrons, of all the space that is nearer to it than to any other atom, so a vacancy's is shared among its neighbours. The parts by angular momentum are those within its PAW sphere, which misses much of a diffuse orbital and can take in some of a neighbour's. Places are in Å from the defect's middle. They and the axes are in the Cartesian frame of the primitive cell below. A small v is a vacancy.", "notes": ["Spin lies in the d shell of Mn. Except in high-spin d⁵ and octahedral d³, the missing orbital term can change its couplings by up to a factor of three, or even their sign."], "structure_in_HSE06": {"in_words": "One Mn lies 0.30 Å from a 7-fold site of Hf, with 6 O at 1.84 to 2.16 Å.", "atoms_as_element_x_y_z_spin": ["Mn 0.00 0.00 0.00 3.10", "O -1.55 -0.99 -0.06 0.01", "O -0.62 0.70 -1.60 -0.05", "O -0.93 1.43 0.91 -0.02", "O 1.11 -1.41 -0.95 -0.02", "O 1.58 1.13 -0.65 -0.02", "O 0.76 -1.24 1.60 -0.01", "O 1.43 1.29 2.07 0.01"]}, "spin_on_all_atoms_by_element": {"HSE06": {"Hf": 0.02, "Mn": 3.1, "O": -0.12}, "DD-PBE0": {"Hf": 0.02, "Mn": 3.06, "O": -0.09}, "r²SCAN": {"Hf": 0.03, "Mn": 2.94, "O": 0.04}, "PBEsol": {"Hf": 0.04, "Mn": 2.8, "O": 0.16}}, "isotopes": {"⁵⁵Mn": {"I": "5/2", "γ/2π_MHz/T": 10.529, "Q_barn": 0.33, "natural_abundance_percent": 100.0, "tests_on_radicals": {"with pure d spin": {"all_electron_a_in_HSE06_MHz": -291, "VASP's_error_percent": {"HSE06": -9, "r²SCAN": 13, "PBEsol": 0}}}}, "¹⁷O": {"I": "5/2", "γ/2π_MHz/T": -5.774, "Q_barn": -0.0256, "natural_abundance_percent": 0.038, "tests_on_radicals": {"with s-like spin": {"all_electron_a_in_HSE06_MHz": -275, "VASP's_error_percent": {"HSE06": 3, "r²SCAN": 15, "PBEsol": 6}}, "with pure p spin": {"all_electron_a_in_HSE06_MHz": -58.8, "VASP's_error_percent": {"HSE06": 5, "r²SCAN": 69, "PBEsol": 19}}, "VASP's_error_in_b_in_HSE06_percent": 2}}, "¹⁷⁷Hf": {"I": "7/2", "γ/2π_MHz/T": 1.728, "Q_barn": 3.37, "natural_abundance_percent": 18.6, "tests_on_radicals": {"with pure d spin": "none", "with s-like spin": {"all_electron_a_in_HSE06_MHz": 511, "VASP's_error_percent": {"HSE06": 10, "r²SCAN": 10, "PBEsol": 12}}, "VASP's_error_in_b_in_HSE06_percent": -7}}}, "about_the_shells": "No symmetry was imposed on the runs. The approximate point group has those of the crystal's operations that keep the nearby atoms within 0.07 Å (0.2 Å in a flexible network, if its bonds match), and the main spins and their couplings within 15%, in HSE06 or on a mesh if one was run. Spins and tensors are averaged over it, since the supercell and its k-point often have less symmetry than the defect. Where they split like nuclei by more than that, the group found is too low. A shell is the nuclei of one element that lie about as far from the defect's middle and whose principal values match within about 5% of the largest, by symmetry or by chance. Its values are their mean, and its place, neighbours and axis are those of one of them. Only the defect's own atoms, those with the most spin and the most strongly coupled are given, and none that lies nearly as close to the defect's image in the next cell. The values are for one frozen structure, whose spin can be gathered on fewer atoms than ESR finds. A real centre that hops or tunnels between like distortions shows their average, and one on another of the host's sites may differ.", "approximate_point_group": "C1", "shells": [{"nucleus": "⁵⁵Mn", "count": 1, "role": "the defect's own and the one with the most spin in HSE06", "place_Å": "0.00 0.00 0.00", "neighbours": "6 O at 1.84 to 2.16 Å", "spin_on_each_atom": {"HSE06": 3.101, "DD-PBE0": 3.062, "r²SCAN": 2.938, "PBEsol": 2.802}, "spin_in_its_sphere_in_HSE06": {"s": 0.019, "p": 0.027, "d": 3.044}, "isotropic_a_MHz": {"HSE06": -125, "DD-PBE0": -126, "r²SCAN": -110, "PBEsol": -119}, "core's_part_of_a_in_HSE06_MHz": -267, "axial_b_MHz": {"HSE06": 4.98, "DD-PBE0": 5.07, "r²SCAN": 4.73, "PBEsol": 5.97}, "principal_values_in_HSE06_MHz": [-132, -128, -115], "axis_of_b_in_HSE06": "0.46 0.32 0.83", "quadrupole_coupling_eQVzz/h_MHz": {"HSE06": 14.2, "DD-PBE0": 14.2, "r²SCAN": 15.0, "PBEsol": 13.9}, "η_in_HSE06": 0.94}, {"nucleus": "¹⁷O", "count": 1, "place_Å": "-0.62 0.70 -1.60", "from_the_nearest_atom_with_the_most_spin_Å": 1.86, "neighbours": "1 Mn at 1.86 Å and 2 Hf at 2.08 to 2.09 Å", "spin_on_each_atom": {"HSE06": -0.052, "DD-PBE0": -0.042, "r²SCAN": -0.009, "PBEsol": 0.017}, "spin_in_its_sphere_in_HSE06": {"s": -0.001, "p": -0.058}, "isotropic_a_MHz": {"HSE06": 0.93, "DD-PBE0": 0.67, "r²SCAN": -0.5, "PBEsol": -0.3}, "core's_part_of_a_in_HSE06_MHz": -2.93, "axial_b_MHz": {"HSE06": 6.39, "DD-PBE0": 6.0, "r²SCAN": 4.6, "PBEsol": 4.13}, "principal_values_in_HSE06_MHz": [13.7, -7.36, -3.55], "axis_of_b_in_HSE06": "0.32 -0.27 0.91", "quadrupole_coupling_eQVzz/h_MHz": {"HSE06": -5.57, "DD-PBE0": -5.46, "r²SCAN": -4.98, "PBEsol": -4.51}, "η_in_HSE06": 0.41}, {"nucleus": "¹⁷O", "count": 1, "place_Å": "-0.93 1.43 0.91", "from_the_nearest_atom_with_the_most_spin_Å": 1.93, "neighbours": "1 Mn at 1.93 Å and 2 Hf at 2.14 to 2.19 Å", "spin_on_each_atom": {"HSE06": -0.021, "DD-PBE0": -0.013, "r²SCAN": 0.014, "PBEsol": 0.041}, "spin_in_its_sphere_in_HSE06": {"s": -0.001, "p": -0.03}, "isotropic_a_MHz": {"HSE06": 2.35, "DD-PBE0": 2.03, "r²SCAN": -0.3, "PBEsol": 0.82}, "core's_part_of_a_in_HSE06_MHz": -1.39, "axial_b_MHz": {"HSE06": 4.95, "DD-PBE0": 4.73, "r²SCAN": 3.95, "PBEsol": 3.72}, "principal_values_in_HSE06_MHz": [12.3, -4.03, -1.17], "axis_of_b_in_HSE06": "-0.36 0.77 0.53", "quadrupole_coupling_eQVzz/h_MHz": {"HSE06": -5.84, "DD-PBE0": -5.74, "r²SCAN": -5.34, "PBEsol": -4.89}, "η_in_HSE06": 0.29}, {"nucleus": "¹⁷O", "count": 1, "place_Å": "-1.55 -0.99 -0.06", "from_the_nearest_atom_with_the_most_spin_Å": 1.84, "neighbours": "1 Mn at 1.84 Å and 2 Hf at 2.09 to 2.15 Å", "spin_on_each_atom": {"HSE06": 0.009, "DD-PBE0": 0.018, "r²SCAN": 0.043, "PBEsol": 0.072}, "spin_in_its_sphere_in_HSE06": {"s": -0.001, "p": -0.007}, "isotropic_a_MHz": {"HSE06": 1.28, "DD-PBE0": 1.05, "r²SCAN": -1.44, "PBEsol": 0.47}, "core's_part_of_a_in_HSE06_MHz": -0.05, "axial_b_MHz": {"HSE06": 5.12, "DD-PBE0": 4.94, "r²SCAN": 4.3, "PBEsol": 4.24}, "principal_values_in_HSE06_MHz": [11.5, -5.0, -2.67], "axis_of_b_in_HSE06": "0.83 0.50 0.25", "quadrupole_coupling_eQVzz/h_MHz": {"HSE06": -5.13, "DD-PBE0": -5.02, "r²SCAN": -4.62, "PBEsol": -4.12}, "η_in_HSE06": 0.32}, {"nucleus": "¹⁷⁷Hf", "count": 1, "place_Å": "-2.38 -0.37 -1.95", "from_the_nearest_atom_with_the_most_spin_Å": 3.1, "neighbours": "7 O at 2.04 to 2.22 Å", "spin_on_each_atom": {"HSE06": 0.003, "DD-PBE0": 0.003, "r²SCAN": 0.003, "PBEsol": 0.005}, "spin_in_its_sphere_in_HSE06": {"s": 0.001, "d": 0.002}, "isotropic_a_MHz": {"HSE06": 8.3, "DD-PBE0": 8.44, "r²SCAN": 8.46, "PBEsol": 9.77}, "axial_b_MHz": {"HSE06": 0.52, "DD-PBE0": 0.53, "r²SCAN": 0.53, "PBEsol": 0.67}, "principal_values_in_HSE06_MHz": [9.34, 8.06, 7.5], "axis_of_b_in_HSE06": "0.73 0.11 0.67"}, {"nucleus": "¹⁷O", "count": 1, "place_Å": "1.11 -1.41 -0.95", "from_the_nearest_atom_with_the_most_spin_Å": 2.03, "neighbours": "1 Mn at 2.03 Å and 3 Hf at 2.16 to 2.27 Å", "spin_on_each_atom": {"HSE06": -0.024, "DD-PBE0": -0.021, "r²SCAN": -0.011, "PBEsol": -0.004}, "spin_in_its_sphere_in_HSE06": {"s": -0.001, "p": -0.029}, "isotropic_a_MHz": {"HSE06": 1.28, "DD-PBE0": 1.14, "r²SCAN": 0.21, "PBEsol": 0.76}, "core's_part_of_a_in_HSE06_MHz": -1.48, "axial_b_MHz": {"HSE06": 2.23, "DD-PBE0": 2.13, "r²SCAN": 1.75, "PBEsol": 1.65}, "principal_values_in_HSE06_MHz": [5.74, -1.13, -0.77], "axis_of_b_in_HSE06": "0.66 -0.64 -0.40", "quadrupole_coupling_eQVzz/h_MHz": {"HSE06": -3.62, "DD-PBE0": -3.61, "r²SCAN": -3.52, "PBEsol": -3.37}, "η_in_HSE06": 0.19}, {"nucleus": "¹⁷⁷Hf", "count": 1, "place_Å": "0.57 2.25 -2.33", "from_the_nearest_atom_with_the_most_spin_Å": 3.29, "neighbours": "7 O at 2.05 to 2.27 Å", "spin_on_each_atom": {"HSE06": 0.004, "DD-PBE0": 0.004, "r²SCAN": 0.005, "PBEsol": 0.006}, "spin_in_its_sphere_in_HSE06": {"d": 0.003}, "isotropic_a_MHz": {"HSE06": 4.62, "DD-PBE0": 4.69, "r²SCAN": 4.79, "PBEsol": 5.53}, "axial_b_MHz": {"HSE06": 0.32, "DD-PBE0": 0.33, "r²SCAN": 0.32, "PBEsol": 0.39}, "principal_values_in_HSE06_MHz": [5.26, 4.49, 4.11], "axis_of_b_in_HSE06": "0.09 0.74 -0.67"}, {"nucleus": "¹⁷O", "count": 1, "place_Å": "1.58 1.13 -0.65", "from_the_nearest_atom_with_the_most_spin_Å": 2.05, "neighbours": "1 Mn at 2.05 Å and 3 Hf at 2.16 to 2.27 Å", "spin_on_each_atom": {"HSE06": -0.018, "DD-PBE0": -0.015, "r²SCAN": -0.005, "PBEsol": 0.003}, "spin_in_its_sphere_in_HSE06": {"p": -0.025}, "isotropic_a_MHz": {"HSE06": -0.14, "DD-PBE0": -0.26, "r²SCAN": -1.24, "PBEsol": -0.56}, "core's_part_of_a_in_HSE06_MHz": -1.27, "axial_b_MHz": {"HSE06": 2.04, "DD-PBE0": 1.96, "r²SCAN": 1.67, "PBEsol": 1.64}, "principal_values_in_HSE06_MHz": [3.95, -2.33, -2.03], "axis_of_b_in_HSE06": "0.66 0.47 -0.59", "quadrupole_coupling_eQVzz/h_MHz": {"HSE06": -2.76, "DD-PBE0": -2.76, "r²SCAN": -2.76, "PBEsol": -2.6}, "η_in_HSE06": 0.21}], "agreement_between_methods": {"about": "Each is against HSE06. The overlap is 1 − Σ|s − s′|/Σ(|s| + |s′|) over all atoms, and is 1 where their spins are the same. The counts and the mean are over the shells above that have a principal value of 5 MHz or more in HSE06, and the mean is of the changes' sizes, in the principal value whose axis lies nearest to that of HSE06's largest. DD-PBE0 has nearly HSE06's share of exact exchange in this host, so their agreement is little test.", "DD-PBE0": {"overlap_of_the_atoms'_spins": 0.99, "shells_with_the_same_sign_of_a": "7 of 7", "same_strongest_shell": true, "mean_change_in_the_largest_principal_value_percent": 4}, "r²SCAN": {"overlap_of_the_atoms'_spins": 0.95, "shells_with_the_same_sign_of_a": "4 of 7", "same_strongest_shell": true, "mean_change_in_the_largest_principal_value_percent": 23}, "PBEsol": {"overlap_of_the_atoms'_spins": 0.91, "shells_with_the_same_sign_of_a": "6 of 7", "same_strongest_shell": true, "mean_change_in_the_largest_principal_value_percent": 24}}, "host_crystal": {"space_group": "P2_1/c", "primitive_cell_Å": ["5.1136 0.0000 -0.0068", "0.0000 5.1816 0.0000", "-0.8647 0.0000 5.2237"], "supercell_matrix": [[-1, 2, -1], [1, 2, 1], [2, -1, -1]], "nearest_image_Å": 12.4}, "run_times": ["a rough start in PBEsol or PBEsol+U, an HSE06 relaxation, and the couplings in HSE06 and then in the three other methods, in VASP (144 atoms): 16,505 s on 16 vCPUs (Intel Xeon)."]}